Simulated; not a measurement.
{"formula": "Hf4AuInC2", "space_group": "P-6m2", "property": "orbital make-up of the electronic states", "method": {"name": "r²SCAN, with Löwdin's projections of the states", "program": "our DFT code", "known_error": "In our tests on 61 crystals, our DFT code and VASP agreed within 0.05 eV on a centre and 1 point on a share nine times in ten, but another choice of orbitals often changes a share by 10 to 60% of itself, and typically moves a centre by 0.1 eV, or by 0.3 for an early metal's d and 0.7 for a metal's p."}, "notes": ["Our DFT code projects the states on free atoms' orbitals, made orthogonal by Löwdin's method, and our own script averages over energy, so counts and shares are approximate.", "A shell's centre is the mean energy of the middle 80% of its filled states, over all its element's atoms, and its marks are the means around their 10% and 90% points. Its count includes its share of the bonds, so a formally empty shell has one too.", "Energies are from the Fermi level, and states are counted down to −12 eV, or −17 for Hf 5d, In 5s, In 5p and C 2p. A shell may have gaps between its marks, so its centre is a mean and needn't be a level. Weight in a distant band can pull a mark far out, and the centre too.", "Densities of states are of both spins, and are converged to about 5%, except beside narrow peaks and in dips. Those at the Fermi level are averaged over about 0.1 eV, so beside a steep edge they take in its tail.", "The rest of the states lies in shells that aren't named, such as most elements' outer s, or in no orbital, as between the atoms. Most metals' empty p shells aren't projected on, so their neighbours' counts and shares take in part of that weight.", "These states are calculated without spin–orbit coupling, which would split Au 5d, Hf 5d and In 5p."], "values": {"filled_shells": {"Hf 5d": {"electrons_per_atom": 2.9, "centre_eV": -2.89, "lower_mark_eV": null, "upper_mark_eV": -0.5}, "Au 5d": {"electrons_per_atom": 9.5, "centre_eV": -4.86, "lower_mark_eV": -5.8, "upper_mark_eV": -3.4}, "In 5s": {"electrons_per_atom": 1.1, "centre_eV": -5.48, "lower_mark_eV": -8.2, "upper_mark_eV": -2.2}, "In 5p": {"electrons_per_atom": 2.3, "centre_eV": -2.64, "lower_mark_eV": -6.8, "upper_mark_eV": -0.9}, "C 2p": {"electrons_per_atom": 3.3, "centre_eV": -3.59, "lower_mark_eV": -5.4, "upper_mark_eV": -2.4}}, "states_at_the_fermi_level_per_eV_per_atom": 0.62, "mean_states_per_eV_per_atom_in_ranges_from_the_fermi_level": {"−1.5 to 0 eV": 0.5, "−0.3 to 0 eV": 0.5, "0 to 0.3 eV": 0.49, "0 to 1.5 eV": 0.35}, "shares_at_the_fermi_level_percent": {"Hf 5d": 68, "C 2p": 6, "In 5p": 5, "Au 5d": 2, "In 5s": 1, "the rest": 18}, "states_at_the_fermi_level_per_eV_per_atom_of_its_element": {"Hf 5d": 0.84, "Au 5d": 0.12, "In 5s": 0.028, "In 5p": 0.23, "C 2p": 0.14}}, "structure": {"cell": {"a": 3.296, "c": 14.435}, "sites": [["Hf", "2g", 0, 0, 0.328], ["Hf", "2h", "1/3", "2/3", 0.1547], ["Au", "1a", 0, 0, 0], ["In", "1d", "1/3", "2/3", 0.5], ["C", "2i", "2/3", "1/3", 0.2438]], "relaxed_in": "r²SCAN", "starting_structure": "a calculated one from the Open Quantum Materials Database"}, "ground_state": {"method": "r²SCAN", "program": "our DFT code", "energy_above_hull_meV_per_atom": 55, "magnetic_order": "none"}, "notes_on_the_results": {"notes": ["Part of Hf 5d lies far down, among the s bands, which pull its lower mark down to −8.0 eV, so that isn't given as a value.", "Within 1.5 eV of the Fermi level the density of states, per eV and atom and averaged over about 0.1 eV, is highest (0.67) at the lower end of that range. Within 1.5 eV of the Fermi level it is lowest (0.19) at +1.10 eV."]}, "run_times": {"this_property": ["Our DFT code, r²SCAN single point with density of states (8 atoms, 432 k-points, 2,645-point k-mesh for the density of states): 72 s on 4 vCPUs (AMD EPYC)."]}}